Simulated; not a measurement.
{"formula": "Sc6Pd5", "space_group": "Cmmm", "property": "Bader charges", "method": {"name": "r²SCAN, with Bader's analysis of the density", "program": "our DFT code", "known_error": "In our tests on over 100 crystals, our DFT code's and VASP's mean charges of an element differed by 0.01 e in the median, and by about 0.3 e at most, in perchlorates, where our DFT code's match a calculation with all the electrons."}, "notes": ["Sites are numbered by element in the order of the structure's list, and are given only where an element's atoms differ by 0.05 e or more.", "A Bader charge is not an oxidation state: in a salt it's usually smaller, and in an alloy it also counts how the atoms share the space.", "Our own script averages the atoms' charges, and gives any maximum of the density on a bond between two like atoms of a non-metal or metalloid to those atoms.", "Electrons between the atoms, as in an electride, count as an atom's unless the density has a maximum there."], "structure": {"cell": {"a": 4.615, "b": 13.86, "c": 6.557}, "sites": [["Sc", "4k", 0, 0, 0.2554], ["Sc", "8n", 0, 0.3366, 0.2534], ["Pd", "2b", 0.5, 0, 0], ["Pd", "4i", 0, 0.1705, 0], ["Pd", "4j", 0, 0.1694, 0.5]], "relaxed_in": "r²SCAN", "starting_structure": "a calculated one from the Alexandria database"}, "values": {"mean_charges_e": {"Sc": 1.54, "Pd": -1.85}, "charges_of_unlike_sites_e": {"Pd1": -2.11, "Pd2": -1.49, "Pd3": -2.07}, "mean_basin_volumes_Å3": {"Sc": 11.9, "Pd": 27.7}}, "ground_state": {"method": "r²SCAN", "program": "our DFT code", "energy_above_hull_meV_per_atom": 46, "magnetic_order": "none"}, "run_times": {"this_property": ["Our DFT code, r²SCAN single point with Bader charges (11 atoms, 432 k-points): 41 s on 4 vCPUs (AMD EPYC)."]}}